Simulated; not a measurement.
{"formula": "SmMn6Ge6", "space_group": "P6/mmm", "property": "relaxed structure and formation energy", "method": {"name": "r²SCAN", "program": "our DFT code", "known_error": "On magnetic metals in our tests, it missed measured formation enthalpies by 0.08 eV per atom and volumes by 2% on average. Its competing phases and elements may have used one too. Put on one zero, their energies agreed within 0.13 meV per atom in nine of ten, but about one magnetic run in fifty ended in another state."}, "notes": ["A learned potential took the relaxation's first steps, and DFT finished it. No distortion of lower symmetry was looked for, except any that an order of spins or orbitals brings, so the crystal may be unstable against one.", "The hull is built from a list of measured and predicted phases of these elements, in the same method. Most of those were relaxed by a learned potential and then loosely by DFT, which in a few left the potential's cell as it was.", "The states at the Fermi level are averaged over about 0.1 eV.", "A label such as Ge1 counts that element's sites, in the structure's order.", "Sm is calculated as trivalent, with its 4f electrons held in the core, so their moment and levels are left out. Its PAW file is pslibrary's, regenerated with an added f projector that was set by agreement with VASP.", "Holding 4f in the core leaves false steps in formation energy from one lanthanide to the next. The energy above the hull mostly cancels these steps. A frozen 4f shell overstates the lanthanides' contraction. In our r²SCAN tests against measured cells, insulators' volumes were typically 2% too large with Pr or Nd and 1 to 2% too small with Dy to Tm, against 0.5% too large with Y, La or Lu.", "r²SCAN can give a metal moments that are too large, or that the real one lacks, and can choose the wrong order."], "structure": {"cell": {"a": 5.208, "c": 8.175}, "sites": [["Sm", "1a", 0, 0, 0], ["Mn", "6i", 0.5, 0, 0.2525], ["Ge", "2c", "1/3", "2/3", 0], ["Ge", "2d", "1/3", "2/3", 0.5], ["Ge", "2e", 0, 0, 0.3463]], "relaxed_in": "r²SCAN", "before_relaxation": {"source": "a calculated one from the Materials Project", "space_group": "P6/mmm", "cell": {"a": 5.208, "c": 8.155}, "sites": [["Sm", "1a", 0, 0, 0], ["Mn", "6i", 0.5, 0, 0.2516], ["Ge", "2c", "1/3", "2/3", 0], ["Ge", "2d", "1/3", "2/3", 0.5], ["Ge", "2e", 0, 0, 0.3466]]}}, "values": {"formation_energy_eV_per_atom": -0.268, "energy_above_hull_meV_per_atom": 65, "band_gap_eV": 0.0, "states_at_fermi_level_per_eV_per_atom": 0.29, "unenhanced_sommerfeld_coefficient_mJ_per_K2_per_mol_of_atoms": 0.69, "density_g_per_cm3": 7.92, "volume_Å3_per_atom": 14.77, "magnetic_order_without_4f_moments": "antiferromagnetic", "kind_of_order_is_decided_in_this_method": true, "net_moment_without_4f_moments_μB_per_formula_unit": 0.0, "dimensions_of_bonding": 3, "is_polar": false, "nearest_neighbours_Å": {"Ge–Ge": 2.51, "Mn–Ge": 2.52, "Sm–Ge": 2.83}, "neighbours": {"Sm": "8 Ge (2 at 2.83 and 6 at 3.01 Å) and 12 Mn at 3.32 Å", "Mn": "6 Ge (2 at 2.52, 2 at 2.55 and 2 at 2.71 Å), 4 Mn at 2.60 Å and 2 Sm at 3.32 Å", "Ge1": "6 Mn at 2.55 Å, 3 Sm at 3.01 Å and 3 Ge at 3.01 Å", "Ge2": "6 Mn at 2.52 Å and 3 Ge at 3.01 Å", "Ge3": "1 Ge at 2.51 Å, 6 Mn at 2.71 Å and 1 Sm at 2.83 Å"}, "lowest_mixture_of_other_formulas": [{"formula": "Mn5Ge3", "space_group": "P6_3/mcm", "share_of_atoms": 0.492, "formation_energy_eV_per_atom": -0.193, "structure_is_from": "the Materials Project"}, {"formula": "SmMn2Ge2", "space_group": "I4/mmm", "share_of_atoms": 0.385, "formation_energy_eV_per_atom": -0.62, "structure_is_from": "the Materials Project"}, {"formula": "Ge", "share_of_atoms": 0.123}], "energy_above_that_mixture_meV_per_atom": 65}, "notes_on_the_results": {"notes": ["The formation energy is relative to rhombohedral Sm, antiferromagnetic δ-Mn (lower in r²SCAN than its usual form) and diamond Ge.", "Another structure of this formula, one from the Materials Project in space group P6/mmm too, with much the same sites but 9% larger in volume, lies 16 meV per atom above the crystal."]}, "run_times": {"relaxation_and_ground_state": ["The learned potential PET-OMat, first guess at the structure, which DFT may not use (13 atoms): 5 s on 4 vCPUs (AMD EPYC).", "Our DFT code, r²SCAN single point, 7 runs (13 atoms): from 12 s (320 k-points, light settings) to 44 s (320 k-points, spin-polarised, light settings) on 4 vCPUs (AMD EPYC), summing to 2.9 min.", "Our DFT code, r²SCAN single point, 20 runs (spin-polarised): from 13 s (13 atoms, 8×8×8 k-mesh, light settings) to 74 s (26 atoms, 256 k-points, light settings) on 16 vCPUs (AMD EPYC), summing to 9.2 min.", "Our DFT code, r²SCAN relaxation, 5 runs (spin-polarised): from 11 s (13 atoms, 245 k-points, 6 steps) to 48 s (13 atoms, 245 k-points, 9 steps) on 16 vCPUs (AMD EPYC), summing to 2.5 min.", "Our DFT code, r²SCAN single point with band energies (26 atoms, 300 k-points, bands at 78 k-points, spin-polarised): 73 s on 16 vCPUs (AMD EPYC).", "Together these used 3.6 vCPU-hours."]}}